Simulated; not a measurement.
{"formula": "Pt5AlSi", "space_group": "P4/mmm", "property": "plasma frequency and Fermi velocity", "method": {"name": "r²SCAN", "program": "The DFT code and BoltzTraP2 26.3.1", "known_error": "In our tests on 28 metals, its plasma frequencies missed the measured ones by 13% in the median and were mostly too high, most of all in the magnets Fe and FeSn, at 1.7 and 2.6 times the measured."}, "notes": ["BoltzTraP2 interpolated the bands from 450 irreducible k-points. The sums over the Fermi surface are at 300 K, without spin–orbit coupling. The plasma frequency is Drude's, unscreened. All electrons are taken to have one mean free path λ, which isn't calculated. Correlations that make electrons heavier are left out."], "structure": {"cell": {"a": 3.905, "c": 6.915}, "sites": [["Pt", "1a", 0, 0, 0], ["Pt", "4i", 0, 0.5, 0.2862], ["Al", "1c", 0.5, 0.5, 0], ["Si", "1b", 0, 0, 0.5]], "relaxed_in": "r²SCAN", "starting_structure": "a calculated one from the Alexandria database"}, "values": {"plasma_frequency_eV": 4.45, "rms_fermi_velocity_1e5_m_per_s": 5.19, "resistivity_times_mean_free_path_1e-16_ohm_m2": 14.2, "lowest_plasma_frequency_eV": 4.17, "highest_plasma_frequency_eV": 4.58, "resistivity_times_mean_free_path_along_best_axis_1e-16_ohm_m2": 13.7, "resistivity_times_mean_free_path_along_worst_axis_1e-16_ohm_m2": 15.6}, "ground_state": {"method": "r²SCAN", "program": "dft", "energy_above_hull_meV_per_atom": 11, "magnetic_order": "none"}, "notes_on_the_results": {"notes": ["The plasma frequency is 4.58 eV in the ab plane and 4.17 along c, with a root mean square of 4.45. On their own k-mesh, these sums have 0.42 states per eV and atom at the Fermi level.", "The resistivity times λ is 13.7 × 10⁻¹⁶ Ω m² in the ab plane and 15.6 along c, with a harmonic mean of 14.2."]}, "run_times": {"this_property": ["r²SCAN single point with band energies, 2 runs (7 atoms, 392 k-points): 11 s (bands at 84 k-points) and 12 s (bands at 192 k-points) on 4 vCPUs (AMD EPYC).", "r²SCAN single point with band energies, 3 runs (7 atoms, 392 k-points): from 6 s (bands at 320 k-points) to 8 s (bands at 450 k-points) on 16 vCPUs (AMD EPYC), summing to 22 s.", "BoltzTraP2, band interpolation and Boltzmann transport, 3 runs (7 atoms, 5 bands): from 6 s (84 irreducible k-points) to 8 s (450 irreducible k-points) on 4 vCPUs (Intel Xeon), summing to 21 s.", "Together these used 8.8 vCPU-minutes."]}}